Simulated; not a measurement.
{"formula": "BaMgPt", "space_group": "P4/nmm", "property": "electric field gradients and quadrupole couplings", "method": {"name": "r²SCAN", "program": "dft", "known_error": "These runs use's own PAW data, which differ from the ground state's."}, "notes": ["The gradients are for atoms at rest. Vzz is the tensor's principal value of largest size. A coupling is the size of eQVzz/h, for the isotope's tabulated quadrupole moment Q (Stone, IAEA, INDC(NDS)-0833, 2021).", "Spin–orbit coupling is left out, which can move the gradients at and beside Pt. In our tests it moved some heavy elements' by next to nothing, and Bi's in Bi₂Se₃ by over half.", "We haven't compared a gradient at Pt with measurement, so the known error doesn't cover it."], "caution": "Some of these results are doubtful; see the notes after them.", "structure": {"origin_choice": 2, "cell": {"a": 4.417, "c": 8.36}, "sites": [["Ba", "2c", 0.25, 0.25, 0.337], ["Mg", "2a", 0.75, 0.25, 0], ["Pt", "2c", 0.25, 0.25, 0.8069]], "relaxed_in": "r²SCAN", "starting_structure": "a calculated one from the Open Quantum Materials Database"}, "values": {"sites": {"Ba": {"Vzz_1e21_V_per_m2": 1.39, "asymmetry": 0.0, "isotope": "137Ba", "quadrupole_coupling_size_MHz": 7.91, "highest_NQR_line_MHz": 3.95}, "Mg": {"Vzz_1e21_V_per_m2": 0.53, "asymmetry": 0.0, "isotope": "25Mg", "quadrupole_coupling_size_MHz": 2.57, "highest_NQR_line_MHz": 0.771}, "Pt": {"Vzz_1e21_V_per_m2": -12.4, "asymmetry": 0.0, "Vzz_axis": "along c"}}}, "ground_state": {"method": "r²SCAN", "program": "dft", "energy_above_hull_meV_per_atom": 0, "magnetic_order": "none"}, "notes_on_the_results": {"notes": ["By Löwdin's projections in the DFT code, Pt's d orbitals hold 9.36 electrons, and dxy + dx²−y² − (dxz + dyz)/2 − dz² is −0.01, with z along the axis of Vzz. These counts move charge from anions to cations, so they compare only between sites with like neighbours, and to about 0.03 electron. A positive imbalance makes Vzz more positive, but uneven p orbitals, which aren't counted, often outweigh it.", "The gradient at Pt is what is left of large parts that cancel.", "At Ba and Mg, a coarser mesh of k-points may change the gradient by up to a quarter, or by 0.04 × 10²¹ V/m² where it is small."]}, "run_times": {"this_property": ["r²SCAN single point with electric field gradients (6 atoms, 2,366 k-points): 28 s on 4 vCPUs (Intel Xeon).", "r²SCAN single point with electric field gradients on a coarser k-mesh as a check (6 atoms, 1,152 k-points): 32 s on 4 vCPUs (Intel Xeon).", "r²SCAN single point (6 atoms, 512 k-points): 18 s on 4 vCPUs (AMD EPYC).", "Together these used 5.2 vCPU-minutes."]}}